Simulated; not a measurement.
{"title": "Electromigration barriers: the Rh adatom on RhAl(111)", "crystal": {"formula": "RhAl", "structure": "CsCl type", "space group": "Pm-3m (221)", "r²SCAN conventional cell's edges in Å, and its angles": [2.978, 2.978, 2.978, 90.0, 90.0, 90.0]}, "face": "An ideal cut, bare and relaxed, with no search for a reconstruction or segregation. It has Al outermost. Of this plane's 2 ideal cuts it's the lowest in r²SCAN, at the exact composition. Those cuts are all between whole layers. A face with only part of its top layer wasn't among them, and can be lower.", "method": "Plane-wave PAW DFT, in a periodic slab of 99 atoms, 8.5 Å thick, with its lowest layers held, about 15 Å of vacuum and a dipole correction, at the perfect crystal's lattice at 0 K, with no spin–orbit coupling or zero-point energy. The learned potential PET-MAD proposed the starting structures, and gives none of the values. Structures and vibrations are r²SCAN's, without spin, with 0.25 eV of Gaussian smearing and k-points about 0.25 Å⁻¹ apart. Energies are single points on an interpolated mesh that is twice as fine, extrapolated from 0.15 eV of smearing to none, each with a search for lower electronic and magnetic states at 0.29 Å⁻¹. PBEsol and RPBE take those structures, scaled to their own volumes of the crystal. The smooth cutoff's middle is 450 eV in r²SCAN and 360 eV in the others.", "lab_check": "This method missed its lab check. The main method differed from 11 measured barriers of a metal's own adatom, on faces of Al, Cu, Ir, Rh and W, by 22% on average (9 too high), and gave no value for 1 more. Our limit for passing is 20%. Vacancies, formation energies and compounds' faces are unchecked.", "our_tests": "In r²SCAN, on pure metals, larger slabs moved 47 defects' easiest barriers on average by 5% of their mean size (0.29 eV at most, and 8 by over 10%), their formation energies by 10% (0.22 eV, and 22), and 39 activation energies by 4% (0.28 eV, and 7). Denser k-points moved barriers and activation energies by under 1% on average, and δD's prefactor by up to twofold. Compounds' faces weren't tested so. A search can miss a lower form or route. ", "about": "As this defect travels it carries 1 Rh atom with it. A migration barrier is the highest saddle of the lowest route found on which the defect advances without end, over the lowest form that has the same atoms, which needn't lie on that route. How much it carries depends on its number too, so the activation energy adds its formation energy, with atoms taken from or given to the bulk. That is an effective energy at 300 °C, with the chemical potentials that the bulk's single defects set at the exact composition. δD is its number per area in equilibrium, with its vibrations' entropy, times its diffusion coefficient and an atom's volume, on a terrace with no steps or thermal expansion. Neither δD nor the activation energy is given where it forms for under 0.15 eV in this slab, since a face with so cheap a defect wouldn't stay as it was cut. Rates are from classical harmonic transition-state theory, with the forms in equilibrium with each other, and are poor for barriers under about 0.15 eV. All methods use r²SCAN's vibrations of all the free atoms, in which any mode under 1.0 THz counts as that, but for a saddle's unstable one. Diffusion is that of a walk on the listed hops. A hop with no prefactor of its own takes that of r²SCAN's limiting one, and a form with no vibrations of its own takes the entropy of r²SCAN's lowest. The walk's count of parallel paths can be threefold off. The temperatures stand for a working chip, an accelerated test and the hottest step in making its wiring, at zero pressure. The current's force isn't calculated here. Lengths are in Å, volumes in Å³, charges in e and moments in μB. Bader charges are rough, and are left out where the program found their basins unstable.", "search": {"about": "The potential tried the extra atom's hops, alone and in exchange with a neighbour. The defect could have at most two further misplaced atoms or empty sites, within about 5 Å, and no deeper than 1.6 Å. It sought no saddle over 7 eV. r²SCAN screened the likely hops by single points, and refined the lowest routes by climbing-image elastic bands.", "on the potential": {"forms": 6, "elastic bands": 11}, "in r²SCAN": {"single points": 5, "relaxations": 2, "elastic bands": 1}}, "supercell": [[12.6369, 0.0, 0.0], [6.3184, 10.9439, 0.0], [0.0, 0.0, 24.0]], "top layers of the clean face, in r²SCAN": {"Al": {"mean Bader charge": 1.73}, "Rh": {"mean Bader charge": -2.71}}, "forms, with energies over each method's lowest": [{"form": 1, "energy, eV": {"r²SCAN": 0.0, "PBEsol": 0.0, "RPBE": 0.0}, "in r²SCAN": {"parts": [{"part": "Rh adatom", "height over the top": 0.69, "straight beneath": "Al, 2.4 down", "neighbours": {"Al": "1 at 2.36, 3 at 2.49", "Rh": "3 at 2.90"}, "Bader charge": -1.73}], "structure": {"elements, in order": "Al27Rh18Al27Rh28", "positions": [[0.0, 0.0, 6.5], [4.2123, 2.432, 8.2197], [2.1061, 1.216, 9.9393], [2.1061, 3.648, 6.5], [6.3184, 6.0799, 8.2197], [4.2123, 4.8639, 9.9393], [4.2123, 7.2959, 6.5], [8.4246, 9.7279, 8.2197], [6.3184, 8.5119, 9.9393], [4.2123, 0.0, 6.5], [8.4246, 2.432, 8.2197], [6.3184, 1.216, 9.9393], [6.3184, 3.648, 6.5], [10.5307, 6.0799, 8.2197], [8.4246, 4.8639, 9.9393], [8.4246, 7.2959, 6.5], [12.6369, 9.7279, 8.2197], [10.5307, 8.5119, 9.9393], [8.4246, 0.0, 6.5], [12.6369, 2.432, 8.2197], [10.5307, 1.216, 9.9393], [10.5307, 3.648, 6.5], [14.743, 6.0799, 8.2197], [12.6369, 4.8639, 9.9393], [12.6369, 7.2959, 6.5], [16.8492, 9.7279, 8.2197], [14.743, 8.5119, 9.9393], [2.1061, 1.216, 7.3598], [0.0, 0.0, 9.0795], [4.2123, 4.8639, 7.3598], [2.1061, 3.648, 9.0795], [6.3184, 8.5119, 7.3598], [4.2123, 7.2959, 9.0795], [6.3184, 1.216, 7.3598], [4.2123, 0.0, 9.0795], [8.4246, 4.8639, 7.3598], [6.3184, 3.648, 9.0795], [10.5307, 8.5119, 7.3598], [8.4246, 7.2959, 9.0795], [10.5307, 1.216, 7.3598], [8.4246, 0.0, 9.0795], [12.6369, 4.8639, 7.3598], [10.5307, 3.648, 9.0795], [14.743, 8.5119, 7.3598], [12.6369, 7.2959, 9.0795], [-0.0039, -0.0023, 11.6619], [4.2122, 2.432, 13.336], [2.1194, 1.2236, 15.0886], [2.1021, 3.6503, 11.6707], [6.3122, 6.074, 13.4892], [4.2122, 4.8489, 15.0888], [4.2123, 7.3004, 11.6619], [8.4266, 9.7362, 13.4893], [6.307, 8.5185, 15.0025], [4.2123, -0.0046, 11.6708], [8.4163, 2.4296, 13.4893], [6.3051, 1.2236, 15.0887], [6.3225, 3.6503, 11.6708], [10.5307, 6.0799, 13.5065], [8.4299, 4.8671, 15.0077], [8.423, 7.2968, 11.6642], [12.6348, 9.7363, 13.4892], [10.5308, 8.5055, 15.0077], [8.4285, -0.0022, 11.6619], [12.6449, 2.4296, 13.4894], [10.5306, 1.2027, 15.0026], [10.5307, 3.6462, 11.6642], [14.7492, 6.074, 13.4892], [12.6315, 4.8672, 15.0077], [12.6384, 7.2968, 11.6642], [16.8491, 9.7279, 13.499], [14.7543, 8.5185, 15.0025], [4.2123, 2.432, 10.7843], [2.0969, 1.2107, 12.4646], [0.0079, 0.0046, 14.1611], [6.32, 6.0829, 10.7958], [4.2122, 4.8745, 12.4646], [2.0706, 3.6684, 14.1748], [8.4228, 9.725, 10.7958], [6.3158, 8.5134, 12.4635], [4.2123, 7.2865, 14.161], [8.4279, 2.4318, 10.7958], [6.3276, 1.2108, 12.4646], [4.2122, -0.0409, 14.1748], [10.5307, 6.0799, 10.8099], [8.4237, 4.8635, 12.4656], [6.3538, 3.6684, 14.1749], [12.6386, 9.7251, 10.7958], [10.5307, 8.5129, 12.4656], [8.4184, 7.2995, 14.1604], [12.6335, 2.4318, 10.7958], [10.5307, 1.213, 12.4635], [8.4165, 0.0047, 14.1611], [14.7414, 6.0829, 10.7958], [12.6377, 4.8635, 12.4656], [10.5306, 3.6407, 14.1603], [16.8492, 9.7279, 10.7967], [14.7455, 8.5134, 12.4635], [12.6431, 7.2995, 14.1604], [4.2123, 2.4323, 15.695]]}}}, {"form": 2, "energy, eV": {"r²SCAN": 1.22, "PBEsol": 1.38, "RPBE": 1.02}, "in r²SCAN": {"parts": [{"part": "Rh vacancy", "site's depth under the top": 0.8}, {"part": "Rh adatom", "height over the top": 0.72, "straight beneath": "Al, 2.4 down", "neighbours": {"Al": "1 at 2.35, 2 at 2.49, 1 at 2.52", "Rh": "1 at 2.90, 1 at 2.92"}}, {"part": "Rh adatom", "height over the top": 0.72, "straight beneath": "Al, 2.4 down", "neighbours": {"Al": "1 at 2.35, 2 at 2.49, 1 at 2.52", "Rh": "1 at 2.90, 1 at 2.92"}}], "the parts' distances from each other": [2.9, 2.9, 4.26]}}], "hops, with energies likewise": [{"hop": 1, "from form": 2, "to form": 1, "moves": ["Rh goes 2.87 Å, from off the sites to Rh's site"], "saddle, eV": {"r²SCAN": 2.13, "PBEsol": 2.24, "RPBE": 1.9}, "r²SCAN Vineyard prefactor from form 1, THz": 10.0}], "directions": {"in any direction": {"the hops in one period of r²SCAN's route, each in some orientation and sense": [1, 1], "limiting hop": {"r²SCAN": 1, "PBEsol": 1, "RPBE": 1}, "migration barrier, eV": {"r²SCAN": 2.13, "PBEsol": 2.24, "RPBE": 1.9, "spread": "0.34 eV, or 16% of their mean size"}, "activation energy, with its formation, eV": {"r²SCAN": 2.41, "PBEsol": 2.56, "spread": "0.15 eV, or 6% of their mean size"}, "rates": {"r²SCAN unstable mode, i THz": 2.4, "r²SCAN Vineyard prefactor from form 1, in the fixed cell, THz": 10.0, "log10 of the passages over one such saddle each way, per second, over the number of defects in the lowest form": {"100 °C": {"r²SCAN": -15.8, "PBEsol": -17.3, "RPBE": -12.7, "spread": 4.6}, "300 °C": {"r²SCAN": -5.8, "PBEsol": -6.7, "RPBE": -3.7, "spread": 3.0}, "400 °C": {"r²SCAN": -3.0, "PBEsol": -3.8, "RPBE": -1.2, "spread": 2.6}}}, "log10 of the defect's own diffusion coefficient at 300 °C, in cm²/s": {"r²SCAN": -20.6, "PBEsol": -21.6, "RPBE": -18.6}, "log10 of δD, in cm³/s": {"100 °C": {"r²SCAN": -42.0, "PBEsol": -43.9, "spread": 1.9}, "300 °C": {"r²SCAN": -30.6, "PBEsol": -31.9, "spread": 1.3}, "400 °C": {"r²SCAN": -27.5, "PBEsol": -28.5, "spread": 1.0}}, "limiting saddle, in r²SCAN": {"moving atoms": [{"element": "Rh", "off the straight line": 0.07, "neighbours": {"Al": "1 at 2.25, 1 at 2.42, 1 at 2.45"}, "Bader charge": -1.37}], "structure": {"elements, in order": "Al27Rh18Al27Rh28", "positions": [[0.0, 0.0, 6.5], [4.2123, 2.432, 8.2197], [2.1061, 1.216, 9.9393], [2.1061, 3.648, 6.5], [6.3184, 6.0799, 8.2197], [4.2123, 4.8639, 9.9393], [4.2123, 7.2959, 6.5], [8.4246, 9.7279, 8.2197], [6.3184, 8.5119, 9.9393], [4.2123, 0.0, 6.5], [8.4246, 2.432, 8.2197], [6.3184, 1.216, 9.9393], [6.3184, 3.648, 6.5], [10.5307, 6.0799, 8.2197], [8.4246, 4.8639, 9.9393], [8.4246, 7.2959, 6.5], [12.6369, 9.7279, 8.2197], [10.5307, 8.5119, 9.9393], [8.4246, 0.0, 6.5], [12.6369, 2.432, 8.2197], [10.5307, 1.216, 9.9393], [10.5307, 3.648, 6.5], [14.743, 6.0799, 8.2197], [12.6369, 4.8639, 9.9393], [12.6369, 7.2959, 6.5], [16.8492, 9.7279, 8.2197], [14.743, 8.5119, 9.9393], [2.1061, 1.216, 7.3598], [0.0, 0.0, 9.0795], [4.2123, 4.8639, 7.3598], [2.1061, 3.648, 9.0795], [6.3184, 8.5119, 7.3598], [4.2123, 7.2959, 9.0795], [6.3184, 1.216, 7.3598], [4.2123, 0.0, 9.0795], [8.4246, 4.8639, 7.3598], [6.3184, 3.648, 9.0795], [10.5307, 8.5119, 7.3598], [8.4246, 7.2959, 9.0795], [10.5307, 1.216, 7.3598], [8.4246, 0.0, 9.0795], [12.6369, 4.8639, 7.3598], [10.5307, 3.648, 9.0795], [14.743, 8.5119, 7.3598], [12.6369, 7.2959, 9.0795], [-0.0042, 0.0049, 11.7191], [4.2115, 2.4294, 13.479], [2.1928, 1.1806, 15.0734], [2.1059, 3.6529, 11.6615], [6.332, 6.0595, 13.4726], [4.1999, 4.8494, 15.0088], [4.2063, 7.2806, 11.6573], [8.3695, 9.7617, 13.3706], [6.4538, 8.2397, 15.1963], [4.2125, 0.0002, 11.6633], [8.3985, 2.4606, 13.4493], [6.3261, 1.2306, 15.0062], [6.3164, 3.6514, 11.669], [10.558, 6.1023, 13.4813], [8.4303, 4.8476, 15.0069], [8.4269, 7.3037, 11.6572], [12.639, 9.7256, 13.4974], [10.4954, 8.5397, 15.0783], [8.4142, -0.0023, 11.6557], [12.6307, 2.3764, 13.4719], [10.2778, 1.4681, 15.1495], [10.5402, 3.643, 11.6545], [14.7444, 6.0718, 13.5235], [12.6428, 4.8689, 14.9966], [12.6155, 7.283, 11.661], [16.7612, 9.6675, 13.1951], [14.8055, 8.5412, 15.0037], [4.2283, 2.4428, 10.8025], [2.0933, 1.225, 12.4646], [6.3151, 6.0733, 10.8003], [4.1982, 4.877, 12.4841], [2.0829, 3.5992, 14.166], [8.4148, 9.7359, 10.8013], [6.312, 8.5212, 12.4894], [4.2467, 7.3156, 14.1837], [8.4235, 2.4304, 10.8055], [6.3277, 1.2042, 12.4746], [4.2513, 0.0178, 14.1612], [10.528, 6.0754, 10.7926], [8.4325, 4.8672, 12.459], [6.3058, 3.6493, 14.1723], [12.6358, 9.7264, 10.7949], [10.5354, 8.5133, 12.4697], [8.4509, 7.2449, 14.1539], [12.6356, 2.4239, 10.805], [10.5529, 1.2095, 12.5148], [8.4498, 0.0058, 14.1743], [14.741, 6.0763, 10.7985], [12.6421, 4.8648, 12.4629], [10.5478, 3.6746, 14.1548], [16.8505, 9.732, 10.7563], [14.7109, 8.4853, 12.4523], [12.6449, 7.3119, 14.1758], [-1.2172, -0.6606, 15.1287], [2.0651, -1.2124, 15.6999]]}}}}, "for reference, copper's adatom on (111), calculated alike": {"migration barrier, eV": {"r²SCAN": 0.05, "PBEsol": 0.05, "RPBE": 0.05}, "activation energy, with its formation, eV": {"r²SCAN": 0.94, "PBEsol": 0.99, "RPBE": 0.75}}, "doubts": ["Some of these results are doubtful; see the notes after them."], "notes_on_the_results": {"doubts": ["In r²SCAN the Al adatom on (111) forms for under 0.15 eV, so in equilibrium this face wouldn't stay as it was cut."]}, "run_times": ["r²SCAN relaxation of the crystal, and its stresses in each functional, in the DFT code (2 atoms): 15 s on 16 vCPUs (AMD EPYC).", "r²SCAN relaxation of the clean face in the DFT code (11 atoms): 6 s on 16 vCPUs (AMD EPYC).", "r²SCAN relaxation, 3 runs (99 to 100 atoms): 18 to 113 s each on 16 vCPUs (AMD EPYC, Intel Xeon, Intel Xeon 6975P-C).", "r²SCAN single point, with a search for lower electronic states, in the DFT code, 4 runs (99 to 100 atoms): 365 to 435 s each on 16 vCPUs (AMD EPYC, AMD EPYC 9R45).", "PBEsol single point, with a search for lower electronic states, in the DFT code, 4 runs (99 to 100 atoms): 116 to 325 s each on 16 vCPUs (AMD EPYC 9R45, Intel Xeon, Intel Xeon Platinum 8488C).", "RPBE single point, with a search for lower electronic states, in the DFT code, 4 runs (99 to 100 atoms): 124 to 528 s each on 16 vCPUs (AMD EPYC 9R45, Intel Xeon, Intel Xeon 6975P-C).", "r²SCAN vibrations in the DFT code (99 atoms): 776 s on 16 vCPUs (Intel Xeon).", "search for forms and paths on a learned potential (100 atoms): 311 s on 16 vCPUs (AMD EPYC).", "r²SCAN single points on proposed structures in the DFT code (100 atoms): 286 s on 16 vCPUs (Intel Xeon).", "r²SCAN climbing-image elastic band in the DFT code (100 atoms): 521 s on 16 vCPUs (Intel Xeon).", "r²SCAN vibrations, for some of the atoms, in the DFT code, 6 runs (100 atoms): 1,234 to 4,701 s each on 16 vCPUs (AMD EPYC, Intel Xeon 6975P-C)."]}